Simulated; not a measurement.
{"property": "adsorption energy", "adsorbate": "pyridine", "adsorbate_name": "pyridine", "adsorbate_formula": "C5H5N", "surface": "bare tetragonal SrTiO₃(001), TiO₂-ended", "series": ["Adsorption of pyridine on bare TiO₂ and SrTiO₃, changing the form and face"], "definition": "The energy of the slab with one adsorbate, less those of the relaxed clean slab and the free adsorbate, so that a negative one means binding. It has no zero-point, thermal or spin–orbit term.", "method": "Plane-wave PAW DFT, with a dipole correction and Gaussian smearing of 0.01 eV, extrapolated to none. r²SCAN+rVV10 relaxed the slabs at a cutoff of 570 eV with a shifted 2×2 mesh. rev-vdW-DF2, RPBE-D3, HSE06-D3 and ωB97M-V are self-consistent single points on those structures, at 510 eV (570 for ωB97M-V). D3 is the dftd3 library's, with zero damping for RPBE and Becke–Johnson damping for HSE06. The free adsorbate is in a box, at Γ, relaxed from a conformer that the learned potential OrbMol chose. The DFT code's cutoffs are the middle of a smooth edge, and its single points have its search for lower electronic states. The slab's runs have no spin, and that with the adsorbate was tested for a magnetic state.", "slab": "The slab was cut from the bulk crystal, with 5 planes, of which the lowest 2 are held. Its back is bare and relaxed. Its cell has 24 Ti, 64 O and 16 Sr, and one adsorbate on one side, which is 0.83 per nm².", "search": "The learned potential PET-MAD with D3 and another learned potential proposed poses from 240 starts and 64 further moves. DFT took a few steps in 10 trials, and went on to relax 5. The search was for the whole molecule, and didn't look for its reactions, whose products may lie much lower. Starts were put in contact, so a barrier may lie between the gas and a structure here.", "known_errors": "Against 25 measured energies of small molecules on bare MgO, TiO₂ and ZnO, r²SCAN+rVV10 passed our check. It missed them by 0.12 eV on average (20% of their mean), always binding too strongly, and changes between like cases by 0.08 eV (23%). The other methods' errors in the energies were 9% in rev-vdW-DF2, 17% in RPBE-D3, 24% in HSE06-D3 and 19% in ωB97M-V. In 76 adsorptions of molecules on silicon and, less often, its oxide and nitride, mostly weak ones, the mean differences from our values corrected to CCSD(T) were 8% (0.05 eV) for r²SCAN+rVV10, 10% for rev-vdW-DF2, 12% for ωB97M-V, 15% for RPBE-D3 and 17% for HSE06-D3. In 70 random cases, two searches that were at least as thorough as this one differed by over 0.05 eV in five (by up to 1.2 eV, or about 50%), and in a sixth only one of them found a minimum with the molecule whole. So a lower structure is missed in a few per cent or more. In 25 cases, 1.3 to 2 times the area moved the energy by 0.02 eV on average (1%), and 0.19 at most. In 27 cases on nine crystalline faces, a slab half as thick again moved it by 0.01 eV on average (1%) and 0.08 at most, but on rutile TiO₂(110) the thickness moved it by up to 0.3 eV (12%).", "notes": ["This slab is the plain cut of the crystal's low-temperature form, and leaves out any reconstruction of the real face."], "adsorption_energy_eV": {"r²SCAN+rVV10": -1.4, "rev-vdW-DF2": -1.26, "RPBE-D3": -1.22, "HSE06-D3": -1.5, "ωB97M-V": -1.45}, "agreement": "The 5 functionals agree on the sign. They span 0.28 eV, or 20% of r²SCAN+rVV10's value.", "log10_of_the_desorption_rate_per_s": {"about": "Only an estimate, which takes the binding energy for the barrier. Its prefactor of 1e16 per second is assumed, and could be off by two or three powers of ten. Each 0.1 eV of error in the energy is about another, and r²SCAN+rVV10 mostly binds too strongly, so the true rate is probably higher, and may lie outside the range. A reaction may come first.", "150 °C": {"r²SCAN+rVV10": -1, "range_over_the_functionals": [-2, 1]}, "300 °C": {"r²SCAN+rVV10": 4, "range_over_the_functionals": [3, 5]}}, "in_r²SCAN+rVV10": {"geometry": {"about": "A bond here is a distance within 0.4 Å of the sum of two covalent radii, or 0.3 Å with H.", "binding": "Its N is bonded to 1 Ti of the surface.", "bonds_to_the_surface": {"adsorbate N (which had bonds to 2 C) to surface Ti (which had bonds to 5 O)": {"ang": [2.2], "bond_index_ICOBI": [0.34]}}, "height_of_its_lowest_N_over_the_outermost_O_and_Ti_ang": 2.23, "angles_free_and_adsorbed_deg": {"at its bonded N": [[117.1], [119.7]]}, "largest_move_in_the_slab_but_for_H_ang": {"Ti": 0.1}, "shortest_distance_to_its_periodic_images_ang": 6.72}, "parts_of_the_energy_eV": {"straining_the_slab": 0.14, "straining_the_adsorbate": 0.03, "joining_the_two_in_those_shapes": -1.57}, "rVV10's_term_within_the_whole_eV": -0.27, "bader_charges_e": {"net_on_the_adsorbate's_atoms": 0.08, "at_its_closest_bonds_before_and_after": {"adsorbate N (which had bonds to 2 C)": [-1.24, -1.33], "surface Ti (which had bonds to 5 O)": [2.29, 2.32]}}, "dipole_of_the_free_adsorbate_debye": 2.27, "shift_of_the_vacuum_level_on_adsorption_eV": -1.15, "structure": {"about": "In Å, from the slab's nearest atom, with z along the outward normal.", "cell_ang": [[11.005, 0.0, 0.0], [0.0, 11.005, 0.0], [0.0, 0.0, 29.0]], "adsorbate": ["C 0.40 0.07 4.95", "C 1.54 0.05 4.16", "C 1.40 0.03 2.78", "N 0.20 0.03 2.19", "C -0.90 0.05 2.95", "C -0.84 0.07 4.33", "H 0.48 0.09 6.03", "H 2.53 0.05 4.59", "H 2.25 0.01 2.10", "H -1.84 0.05 2.41", "H -1.76 0.09 4.91"], "nearest_atoms_of_the_slab": ["Ti 0.00 0.00 0.00", "O 1.53 -1.39 -0.03", "O 1.55 1.39 -0.05", "O -1.23 1.39 -0.03", "O -1.24 -1.35 -0.01", "O 4.27 -1.35 0.03", "O 4.28 1.39 0.01", "O -3.96 1.38 0.01", "O -3.98 -1.38 0.02", "Ti 2.78 2.76 -0.11", "Ti 2.78 -2.75 -0.11", "Ti -2.74 2.77 -0.10", "Ti -2.73 -2.76 -0.10"]}}, "orbital_levels_from_the_vacuum_eV": {"about": "A thin slab's edges differ from a thick crystal's, and may be those of either face. An empty level within 1.2 eV of the vacuum is left out.", "r²SCAN+rVV10": {"clean_slab_over_the_whole_zone": {"highest_filled": -5.5, "lowest_empty": -3.78}, "free_adsorbate": {"highest_filled": -6.22, "lowest_empty": -1.66}, "clean_slab_on_the_mesh": {"highest_filled": -5.65, "lowest_empty": -3.76}, "with_the_adsorbate_on_the_mesh": {"highest_filled": -4.51, "lowest_empty": -2.62, "shares_of_those_on_the_adsorbate": [0.0, 0.01]}}, "HSE06": {"clean_slab_over_the_whole_zone": {"highest_filled": -6.16, "lowest_empty": -3.3}, "free_adsorbate": {"highest_filled": -7.09, "lowest_empty": -1.31}, "clean_slab_on_the_mesh": {"highest_filled": -6.31, "lowest_empty": -3.28}, "with_the_adsorbate_on_the_mesh": {"highest_filled": -5.18, "lowest_empty": -2.14, "shares_of_those_on_the_adsorbate": [0.0, 0.01]}}}, "runs_below": "They are those on the slab with its adsorbate, and any that ran out of memory. The references' had like inputs, and are left out with their warnings. The first steps were stopped after six on purpose, which the DFT code can call a failure.", "run_times": ["relaxations with a learned potential, and not DFT (115 atoms): 41 s on one shared H100.", "search for poses with the learned potential PET-MAD-S 1.6.0 and D3 (115 atoms): 2,377 s on 16 vCPUs (AMD EPYC).", "r²SCAN+rVV10 first steps from several poses in the DFT code, 3 runs (115 atoms): 366 to 2,712 s each on 8 vCPUs (AMD EPYC, Intel Xeon).", "r²SCAN+rVV10 relaxation, 5 runs (115 atoms): 314 to 1,886 s each on 8 vCPUs (AMD EPYC, Intel Xeon).", "r²SCAN+rVV10 single point, 2 runs (115 atoms): 486 to 647 s each on 16 vCPUs (AMD EPYC).", "rev-vdW-DF2 and RPBE single points (115 atoms): 254 s on 8 vCPUs (Intel Xeon).", "HSE06 single point (115 atoms): 1,221 s on 16 vCPUs (Intel Xeon).", "ωB97M-V single point (115 atoms): 3,094 s on 16 vCPUs (AMD EPYC).", "run in the DFT code that needed more memory, 2 runs: 543 to 764 s each on 8 vCPUs (AMD EPYC)."]}